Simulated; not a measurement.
{"formula": "CaAu6Ga", "space_group": "P4/mmm", "property": "relaxed structure and formation energy", "method": {"name": "r²SCAN", "program": "dft", "known_error": "On alloys and other crystals with few anions or none in our tests, it missed measured formation enthalpies by 0.05 eV per atom and volumes by 1.5% on average. Its competing phases and elements may have used any of our builds. Put on one zero, their energies agreed within 0.13 meV per atom in nine of ten, but about one magnetic run in fifty ended in another state."}, "notes": ["A learned potential took the relaxation's first steps, and DFT finished it. No distortion of lower symmetry was looked for, except any that an order of spins or orbitals brings, so the crystal may be unstable against one.", "The values with spin–orbit coupling rest on a further run, with no atom moved. All the others leave it out.", "The hull is built from a list of measured and predicted phases of these elements, in the same method. Most of those were relaxed by a learned potential and then loosely by DFT, which in a few left the potential's cell as it was.", "In our tests the cohesive energies of 22 transition metals missed by 0.4 eV per atom on average, and a compound carries its elements' errors in proportion.", "The states at the Fermi level are averaged over about 0.1 eV.", "A label such as Au1 counts that element's sites, in the structure's order.", "The formation energy is relative to fcc Ca, fcc Au and α-Ga.", "Our list of phases has no other structure of this formula, so none was compared."], "caution": "Some of these results are doubtful; see the notes after them.", "values": {"formation_energy_eV_per_atom": -0.334, "energy_above_hull_meV_per_atom": 61, "cohesive_energy_eV_per_atom": 3.52, "band_gap_eV": 0.0, "states_at_fermi_level_per_eV_per_atom": 0.33, "unenhanced_sommerfeld_coefficient_mJ_per_K2_per_mol_of_atoms": 0.77, "density_g_per_cm3": 13.24, "volume_Å3_per_atom": 20.25, "magnetic_order": "none", "formation_energy_with_spin_orbit_eV_per_atom": -0.34, "band_gap_with_spin_orbit_eV": 0.0, "states_at_fermi_level_with_spin_orbit_per_eV_per_atom": 0.33, "dimensions_of_bonding": 3, "is_polar": false, "nearest_neighbours_Å": {"Au–Au": 2.64, "Au–Ga": 2.66, "Ca–Au": 3.1}, "neighbours": {"Ca": "8 Au at 3.10 Å", "Au1": "5 Au (1 at 2.64 and 4 at 2.85 Å) and 4 Ca at 3.10 Å", "Au2": "2 Ga at 2.66 Å and 6 Au (4 at 2.81 and 2 at 2.85 Å)", "Ga": "8 Au at 2.66 Å [distorted cube]"}, "shortest_distances_of_other_pairs_Å": {"Ca–Ca": 3.97, "Ga–Ga": 3.97}, "lowest_mixture_of_other_formulas": [{"formula": "CaAu6", "space_group": "C2/c", "share_of_atoms": 0.525, "formation_energy_eV_per_atom": -0.388, "structure_is_from": "OQMD"}, {"formula": "Ca2Au9Ga3", "space_group": "C2/c", "share_of_atoms": 0.35, "formation_energy_eV_per_atom": -0.48, "structure_is_from": "Alexandria"}, {"formula": "Au3Ga2", "space_group": "Pnma", "share_of_atoms": 0.125, "formation_energy_eV_per_atom": -0.187, "structure_is_from": "Alexandria"}], "energy_above_that_mixture_meV_per_atom": 61}, "structure": {"cell": {"a": 3.967, "c": 10.293}, "sites": [["Ca", "1a", 0, 0, 0], ["Au", "2h", 0.5, 0.5, 0.1285], ["Au", "4i", 0, 0.5, 0.3278], ["Ga", "1b", 0, 0, 0.5]], "relaxed_in": "r²SCAN", "before_relaxation": {"source": "a calculated one from the Alexandria database", "space_group": "P4/mmm", "cell": {"a": 3.986, "c": 10.578}, "sites": [["Ca", "1a", 0, 0, 0], ["Au", "2h", 0.5, 0.5, 0.127], ["Au", "4i", 0, 0.5, 0.3247], ["Ga", "1b", 0, 0, 0.5]]}}, "notes_on_the_results": {"notes": ["In a separate calculation of its elastic constants at 0 K, a strain lowered the structure's energy, so it came out mechanically unstable. These values are for it undistorted.", "No lower state came from starting with parallel spins."]}, "run_times": {"relaxation_and_ground_state": ["The learned potential PET-MAD, first guess at the structure, which DFT may not use (8 atoms): 14 s on 4 vCPUs (AMD EPYC).", "r²SCAN single point, 5 runs (8 atoms): from 13 s (64 k-points, spin-polarised) to 22 s (588 k-points) on 4 vCPUs (Intel Xeon), summing to 79 s.", "r²SCAN relaxation (8 atoms, 256 k-points, 6 steps): 30 s on 4 vCPUs (Intel Xeon).", "r²SCAN single point with band energies (8 atoms, 294 k-points, bands at 149 k-points): 35 s on 4 vCPUs (Intel Xeon).", "r²SCAN single point with density of states (8 atoms, 150 k-points, 1,200-point k-mesh for the density of states): 24 s on 4 vCPUs (Intel Xeon).", "r²SCAN+SOC single point with density of states (8 atoms, 150 k-points, 1,200-point k-mesh for the density of states): 19 s on 16 vCPUs (AMD EPYC).", "Together these used 17 vCPU-minutes."]}}